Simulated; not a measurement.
{"formula": "Rb2LiBS3", "space_group": "C2", "property": "spin–orbit splittings at the band edges", "method": {"name": "r²SCAN with spin–orbit coupling", "program": "dft", "known_error": "In our tests on 11 semiconductors with no atom heavier than tellurium, r²SCAN's split-off energies were typically 5% under the measured ones (in Carrier and Wei, arXiv:cond-mat/0403409), while its gaps are usually too narrow, and its spin splittings have had only one test against measurement (Sakano et al., arXiv:1205.3005)."}, "notes": ["The bands, and so the gap, were made self-consistent with spin–orbit coupling, with no atom moved.", "Coordinates of k are in the reciprocal axes of the conventional cell.", "The remaining notes are on the crystal's structure and ground state.", "The gap in r²SCAN+rVV10 is typically 20 to 30% too narrow, by our tests."], "values": {"r²SCAN_gap_without_the_coupling_eV": 3.39, "r²SCAN_gap_with_the_coupling_eV": 3.38, "valence_top_at": "near k = (0.92, 0, 0)", "conduction_bottom_at": "near k = (0.02, 0.65, 0.02)", "valence_spin_splitting_meV": 1, "valence_spin_splitting_coefficient_α_eV_Å": "under 0.05", "conduction_spin_splitting_meV": 3}, "structure": {"cell": {"a": 10.69, "b": 7.491, "c": 9.067, "beta": 105.86}, "sites": [["Rb", "2a", 0, 0, 0], ["Rb", "2b", 0, 0.2115, 0.5], ["Rb", "4c", 0.1615, 0.7143, 0.691], ["Li", "4c", 0.1291, 0.4501, 0.9804], ["B", "4c", 0.161, 0.6787, 0.2281], ["S", "4c", 0.071, 0.468, 0.2257], ["S", "4c", 0.15, 0.8643, 0.3512], ["S", "4c", 0.2381, 0.1941, 0.907]], "relaxed_in": "r²SCAN+rVV10", "starting_structure": "a guess, made by putting other elements into another crystal's structure, and relaxing or resizing it with learned potentials"}, "ground_state": {"method": "r²SCAN+rVV10", "program": "dft", "energy_above_hull_meV_per_atom": 0, "magnetic_order": "none"}, "notes_on_the_results": {"notes": ["Without the coupling, neither edge is a threefold level that lies clear of the other bands, so no split-off energy is given.", "Spins at the valence edge: the band's two branches lie within 1 meV of each other. Near the zone-boundary point k = (1, 0, 0) they have no splitting that is linear in k, or one with a coefficient under 0.05 eV Å. The fit gives about 0.010, which is too small to be resolved here.", "Spins at the conduction edge: the band's two branches lie 3.5 meV apart. The edge is a valley away from the k-points at which time reversal makes them meet, so it has no linear coefficient."]}, "run_times": {"this_property": ["r²SCAN single point (14 atoms, 30 k-points): 11 s on 4 vCPUs (Intel Xeon).", "r²SCAN single point (14 atoms, 128 k-points): 8 s on 16 vCPUs (AMD EPYC).", "r²SCAN single point with band energies (14 atoms, 30 k-points, bands at 77 k-points): 12 s on 16 vCPUs (AMD EPYC).", "r²SCAN single point with band energies, 2 runs (14 atoms, 30 k-points): 17 s (bands at 15 k-points) and 39 s (bands at 29 k-points) on 4 vCPUs.", "r²SCAN+SOC single point with band energies (14 atoms, 30 k-points, with a search for the band edges over many further k-points): 37 s on 16 vCPUs (AMD EPYC).", "Together these used 20 vCPU-minutes."]}}